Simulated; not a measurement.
{"formula": "Na5AuO3", "space_group": "C2/m", "property": "Bader charges", "method": {"name": "r²SCAN, with Bader's analysis of the density", "program": "our DFT code", "known_error": "In our tests on over 100 crystals, our DFT code's and VASP's mean charges of an element differed by 0.01 e in the median, and by about 0.3 e at most, in perchlorates, where our DFT code's match a calculation with all the electrons."}, "notes": ["Sites are numbered by element in the order of the structure's list, and are given only where an element's atoms differ by 0.05 e or more.", "A Bader charge is not an oxidation state: in a salt it's usually smaller, and in an alloy it also counts how the atoms share the space.", "Our own script averages the atoms' charges, and gives any maximum of the density on a bond between two like atoms of a non-metal or metalloid to those atoms.", "The values leave out spin–orbit coupling.", "The remaining notes are on the crystal's structure and ground state.", "In our tests on compounds of Rh, Ir, Pd, Pt or Au with oxygen or a halogen, the gap in r²SCAN was typically 30 to 50% narrower than HSE06's, which may itself be too wide."], "structure": {"cell": {"a": 5.674, "b": 5.835, "c": 8.489, "beta": 104.52}, "sites": [["Na", "2a", 0, 0, 0], ["Na", "8j", 0.1854, 0.2545, 0.3359], ["Au", "2b", 0, 0.5, 0], ["O", "2c", 0, 0, 0.5], ["O", "4i", 0.3712, 0, 0.2005]], "relaxed_in": "r²SCAN", "starting_structure": "a calculated one from the Alexandria database"}, "values": {"mean_charges_e": {"Na": 0.84, "Au": 0.06, "O": -1.41}, "charges_of_unlike_sites_e": {"O1": -1.63, "O2": -1.3}, "mean_basin_volumes_Å3": {"Na": 9.0, "Au": 29.7, "O": 20.4}}, "ground_state": {"method": "r²SCAN", "program": "our DFT code", "energy_above_hull_meV_per_atom": 24, "magnetic_order": "none"}, "notes_on_the_results": {"notes": ["The remaining notes are on the crystal's structure and ground state.", "The crystal's relaxation began in space group P-1 with 18 atoms in the primitive cell, and ended within 0.03 Å of the higher symmetry of space group C2/m."]}, "run_times": {"this_property": ["Our DFT code, r²SCAN single point with Bader charges (9 atoms, 324 k-points): 28 s on 4 vCPUs (Intel Xeon)."]}}